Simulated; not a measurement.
{"formula": "MgSeF6", "space_group": "P2_1/c", "property": "orbital make-up of the electronic states", "method": {"name": "r²SCAN, with Löwdin's projections of the states", "program": "our DFT code", "known_error": "In our tests on 61 crystals, our DFT code and VASP agreed within 0.05 eV on a centre and 1 point on a share nine times in ten, but another choice of orbitals often changes a share by 10 to 60% of itself, and typically moves a centre by 0.1 eV, or by 0.3 for an early metal's d and 0.7 for a metal's p."}, "notes": ["Our DFT code projects the states on free atoms' orbitals, made orthogonal by Löwdin's method, and our own script averages over energy, so counts and shares are approximate.", "A shell's centre is the mean energy of the middle 80% of its filled states, over all its element's atoms, and its marks are the means around their 10% and 90% points. Its count includes its share of the bonds, so a formally empty shell has one too.", "What a shell has below the lowest energy that is counted, as in the 2s bands of N, O and F, is left out, so its count can be short.", "Energies are from the valence-band top, and states are counted down to −12 eV. A shell may have gaps between its marks, so its centre is a mean and needn't be a level. Weight in a distant band can pull a mark far out, and the centre too.", "The shares of the highest filled and the lowest empty state are means over any states that are degenerate with them. Those within 0.3 eV can differ, since a flatter band nearby can outweigh that state.", "The rest of the states lies in shells that aren't named, such as most elements' outer s, or in no orbital, as between the atoms. Most metals' empty p shells aren't projected on, so their neighbours' counts and shares take in part of that weight.", "These states are calculated without spin–orbit coupling, which would split Se 4p.", "The remaining notes are on the crystal's structure and ground state.", "The gap of a halide in r²SCAN is typically 25 to 35% too narrow, by our tests."], "values": {"filled_shells": {"Se 4p": {"electrons_per_atom": 1.6, "centre_eV": -6.39, "lower_mark_eV": -6.7, "upper_mark_eV": -5.8}, "F 2p": {"electrons_per_atom": 5.5, "centre_eV": -3.15, "lower_mark_eV": -5.7, "upper_mark_eV": -1.9}}, "shares_within_0.3_eV_of_the_valence_band_top_percent": {"F 2p": 73, "the rest": 27}, "shares_within_0.3_eV_of_the_conduction_band_bottom_percent": {"Se 4p": 61, "F 2p": 25, "the rest": 14}, "shares_of_the_highest_filled_state_percent": {"F 2p": 74, "the rest": 26}, "shares_of_the_lowest_empty_state_percent": {"Se 4p": 60, "F 2p": 23, "the rest": 17}}, "structure": {"cell": {"a": 5.186, "b": 5.427, "c": 9.134, "beta": 124.51}, "sites": [["Mg", "2a", 0, 0, 0], ["Se", "2d", 0.5, 0, 0.5], ["F", "4e", 0.1425, 0.1945, 0.4463], ["F", "4e", 0.2575, 0.7012, 0.4465], ["F", "4e", 0.3622, 0.0225, 0.2536]], "relaxed_in": "r²SCAN", "starting_structure": "a calculated one from the Alexandria database"}, "ground_state": {"method": "r²SCAN", "program": "our DFT code", "energy_above_hull_meV_per_atom": 129, "magnetic_order": "none"}, "run_times": {"this_property": ["Our DFT code, r²SCAN single point with density of states (16 atoms, 100 k-points, 880-point k-mesh for the density of states): 25 s on 16 vCPUs (AMD EPYC)."]}}